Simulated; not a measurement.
{"formula": "ZnInAlTe2Se2", "space_group": "P1", "property": "infrared spectrum", "method": {"name": "r²SCAN+rVV10, from the harmonic vibrations at Γ and the Born charges, with the response to a field in r²SCAN", "program": "dft", "known_error": "In our tests of r²SCAN on 200 measured infrared and Raman lines of 41 crystals, half of the frequencies were within 1.6% and nine in ten within 7%, soft ones worst, but no intensity was compared with a measurement."}, "notes": ["By symmetry, the optical modes are 18A, seen in both Raman and infrared spectra.", "Only a few kinds of bond are examined in naming a mode's motion, so it may also stretch others.", "The lines are at their harmonic, transverse frequencies. Stability away from Γ wasn't calculated. Intensities are areas, averaged over directions and for a mole of the formula as it's written. A relative one has the largest as 100. Only the main shares of the kinetic energy are given.", "The values leave out spin–orbit coupling.", "The remaining notes are on the crystal's structure and ground state.", "The gap in r²SCAN+rVV10 is typically 20 to 30% too narrow, by our tests.", "With spin–orbit coupling a gap in r²SCAN+rVV10 is usually too narrow, so it needn't be nearer the real one than the gap without."], "caution": "Some of these results are doubtful; see the notes after them.", "structure": {"cell": {"a": 5.735, "b": 5.843, "c": 7.154, "alpha": 112.98, "beta": 113.24, "gamma": 90.08}, "sites": [["Zn", "1a", 0, 0, 0], ["In", "1a", 0.2698, 0.7639, 0.4976], ["Al", "1a", 0.4985, 0.5338, 0.9952], ["Te", "1a", 0.0924, 0.167, 0.7368], ["Te", "1a", 0.8464, 0.37, 0.2586], ["Se", "1a", 0.3969, 0.8993, 0.2369], ["Se", "1a", 0.6493, 0.6235, 0.7569]], "relaxed_in": "r²SCAN+rVV10", "starting_structure": "a calculated one from the Open Quantum Materials Database"}, "values": {"infrared_active_lines": 18, "strongest_line_cm-1": 321, "its_intensity_km_per_mol": 320, "total_intensity_km_per_mol": 1566, "highest_polar_longitudinal_frequency_cm-1": 367, "lines": [{"frequency_cm-1": 63, "symmetry": "A", "relative_intensity": 0, "raman_active": true, "kinetic_energy": "Te 42%, In 21%, Zn 21%"}, {"frequency_cm-1": 64, "symmetry": "A", "relative_intensity": 0, "raman_active": true, "kinetic_energy": "Te 33%, Zn 22%, In 22%"}, {"frequency_cm-1": 85, "symmetry": "A", "relative_intensity": 2, "raman_active": true, "kinetic_energy": "Te 54%"}, {"frequency_cm-1": 86, "symmetry": "A", "relative_intensity": 3, "raman_active": true, "kinetic_energy": "Se 29%, Te 23%, In 23%"}, {"frequency_cm-1": 90, "symmetry": "A", "relative_intensity": 1, "raman_active": true, "kinetic_energy": "Te 56%, Se 21%"}, {"frequency_cm-1": 100, "symmetry": "A", "relative_intensity": 16, "raman_active": true, "kinetic_energy": "Se 60%, In 21%"}, {"frequency_cm-1": 120, "symmetry": "A", "relative_intensity": 0, "raman_active": true, "kinetic_energy": "Se 58%, Te 40%"}, {"frequency_cm-1": 152, "symmetry": "A", "relative_intensity": 4, "raman_active": true, "kinetic_energy": "Te 58%, Se 27%"}, {"frequency_cm-1": 166, "symmetry": "A", "relative_intensity": 5, "raman_active": true, "kinetic_energy": "Te 51%, Se 30%"}, {"frequency_cm-1": 169, "symmetry": "A", "relative_intensity": 36, "raman_active": true, "kinetic_energy": "Zn 63%, Te 31%"}, {"frequency_cm-1": 173, "symmetry": "A", "relative_intensity": 31, "raman_active": true, "kinetic_energy": "Te 48%, In 47%"}, {"frequency_cm-1": 180, "symmetry": "A", "relative_intensity": 37, "raman_active": true, "kinetic_energy": "Se 46%, Zn 46%", "motion": "stretches Zn–Se"}, {"frequency_cm-1": 196, "symmetry": "A", "relative_intensity": 35, "raman_active": true, "kinetic_energy": "Se 54%, In 24%, Zn 15%"}, {"frequency_cm-1": 197, "symmetry": "A", "relative_intensity": 3, "raman_active": true, "kinetic_energy": "Se 50%, Zn 32%", "motion": "stretches Zn–Se"}, {"frequency_cm-1": 203, "symmetry": "A", "relative_intensity": 41, "raman_active": true, "kinetic_energy": "Se 64%, In 32%"}, {"frequency_cm-1": 308, "symmetry": "A", "relative_intensity": 90, "raman_active": true, "kinetic_energy": "Al 87%"}, {"frequency_cm-1": 321, "symmetry": "A", "relative_intensity": 100, "raman_active": true, "kinetic_energy": "Al 85%", "motion": "stretches Al–Se"}, {"frequency_cm-1": 352, "symmetry": "A", "relative_intensity": 88, "raman_active": true, "kinetic_energy": "Al 83%", "motion": "stretches Al–Se"}]}, "ground_state": {"method": "r²SCAN+rVV10", "program": "dft", "energy_above_hull_meV_per_atom": 53, "magnetic_order": "none"}, "notes_on_the_results": {"notes": ["The second strongest line, at 308 cm⁻¹, is 90% as strong as the strongest, so a small error could make them change places.", "The Born charges, as means over directions and each element's atoms, are 2.06 for Zn, 2.79 for In, 2.44 for Al, −1.56 for Te and −2.09 for Se. A line's dipole needn't follow from the mean Born charges, since their principal values run from −2.20 to −0.75 for Te and from −2.69 to −1.27 for Se."]}, "run_times": {"this_property": ["r²SCAN+rVV10 finite-difference Γ-point phonons with their ground state (7 atoms, 96 k-points): 2.6 min on 16 vCPUs (Intel Xeon).", "r²SCAN DFPT permittivity and Born charges with their ground state (7 atoms, 96 k-points, 294-point k-mesh for the density and further k-points of its own for the field's response): 2.1 min on 16 vCPUs (Intel Xeon).", "Together these used 76 vCPU-minutes."]}}